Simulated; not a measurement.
{"subject": "A step of wet etching: the Si–O bond of Si(NH₂)(OH)₂–OSiH₃, attacked in water by water, helped by H₃PO₄, with 3 further water molecules", "context": "The cluster is a free molecule that stands for one site of silicon oxynitride, with no lattice to hold it. The etchant is met in hot phosphoric acid. Clusters and etchants are crossed systematically, so this needn't be a workable etch, and one step's rate isn't a film's etch rate.", "cluster_smiles": "N[Si:1](O)(O)[O:2][SiH3]", "etchant_smiles": "[OH2:3].OP(O)(O)=O", "numbered_atoms": "1 is the centre, 2 leaves it, and 3 or an atom like it attacks. Protons on N, O, S and halogens are free to move, so the names are of the starting forms.", "total_charge": 0, "method": {"search": "A learned potential (OrbMol-v2), with a correction for the solvent that we fitted to DFT, searched at random for the complexes, intermediates and saddles, with protons passing directly or by way of the other molecules. It kept only paths on which the named etchant breaks the named bond, though a water may bind the centre too, and which leave the cluster's other bonds whole. So an attack by another of the molecules, on another bond or on a capping group may be faster. Most of that search ran on a quicker network that we taught to copy the potential, which then refined the lowest. All structures are closed shells, so no path by way of radicals, or of the solid's own electrons and holes, was searched.", "structures_and_vibrations": "B3LYP-D4 in PySCF, in a C-PCM continuum of water with SMD's radii (but at least 2 Å for metals), then converged the lowest candidates, followed each saddle downhill to both its ends by relaxations in short steps, and gave the vibrations, by differences of its forces. Its basis is def2-SVP on H to F, and def2-TZVP on heavier atoms without the main groups' f functions, with diffuse functions on N, chalcogens and halogens. Every structure, vibration and energy here is from DFT or beyond. ", "energies": "Final energies are single points by PySCF, in the def2-TZVPD basis with density fitting, in SMD's continuum of water at 25 °C, with SMD18's radii for Br and I and at least 2 Å for each metal. Elements past Kr have def2's scalar-relativistic core potentials, and there is no other relativity, no spin–orbit coupling and no counterpoise correction. The second continuum is C-PCM, with 1.2 times the van der Waals radii (1.32 Å for H, and at least 2.4 Å for metals) and no surface tensions. The values in a vacuum are on the same structures. There most ions with two or more negative charges don't bind their last electrons, which only the basis holds in. CCSD(T) is a composite estimate of its basis limit in a vacuum, with ωB97M-V's solvation energy added: Hartree–Fock in quadruple zeta, MP2's correlation extrapolated from triple and quadruple zeta (both by PySCF), and Psi4's DLPNO-CCSD(T) less its local MP2 in triple zeta, with its normal cut-offs, but for a tight one on pairs and looser ones on triples. The bases are jun-cc-pV(n+d)Z for H, B to F and Al to Cl, cc-pwCVnZ for the d block, and aug-cc-pwCVnZ less its highest diffuse shell for the heavier p block, with core potentials from Cu on. The d block's outer cores and the heavier p block's d shells are correlated, and other cores are frozen. On 14 small reactions of ours, the local approximation was 0.014 eV (0.6% of their mean size) from canonical CCSD(T) on average, and at most 0.04 eV (3%), and bound every complex a little too weakly.", "charges_and_bond_orders": "Charges, Wiberg's bond orders (both in intrinsic atomic orbitals) and frontier levels are ωB97M-V's in SMD. Atoms are numbered by their lines in that point's own structure, and angles are in degrees.", "free_energies": "A free energy adds to each method's energy the zero-point and thermal terms of a rigid rotor and harmonic oscillator, with Grimme's free-rotor entropy for soft modes, at 1 mol/L. Each state is the lowest arrangement that was found for it, with no symmetry number or entropy of conformers, so values are for one bond. Changes of conformer and of hydrogen bonds, the moves of protons away from an intermediate's centre or within the reactants' and products' complexes, and a metal's uptake of water are all taken to be fast.", "barriers_and_rates": "The barrier is the largest rise in free energy along the path, from the separate reactants, their complex, or any intermediate that is reached before that rise's top. B3LYP-D4, with estimated thermal terms, judges which minima off the path are so reached. But where such a minimum seemed deep enough to raise the barrier, and its way in lay within about 30 kJ/mol of that top, ωB97M-V at 25 °C settles it for all methods. Every method's barrier is along the path that is lowest by ωB97M-V, which needn't be its own lowest. Rates are Eyring's, with no tunnelling or recrossing. The continuum is that of pure water at 25 °C at every temperature, which is a rough stand-in for a hot or concentrated bath, and its own entropy is counted in the energy. Bringing molecules together costs a gas's entropy here, so a barrier from the separate reactants probably grows too fast with temperature, by roughly 15 kJ/mol in 100 K, and these rates give no reliable activation energy."}, "known_errors": "These calculations missed their check against measurements, in every method. On 31 measured rates of molecules in water, ωB97M-V's barriers are 13 kJ/mol (17%) off on average, which is over a hundredfold in rate. It orders 49 of 53 clearly different pairs of molecules' rates rightly, but its differences are about as far off as the measured ones are large. Against 19 etch rates of Si, Ge and their compounds, each taken as one site's barrier, it's 27 kJ/mol (30%) off, and orders only 16 of 21 clear pairs rightly, so it doesn't predict selectivities. Its 22 activation energies are 30 kJ/mol (51%) too low on average. No molecule tested an oxidation, fluoride's attack on Si, or any bond of Si or Ge but Si–O, and nothing tested HfO₂, ZrO₂, a low-k film or any III–V compound but AlN. For Si–O bonds, ωB97M-V's barriers are 13 kJ/mol (19%) too high on average for four methylsiloxanes with H₃O⁺ and OH⁻, but 30 (30%) too low against six etch rates of silica. Water's own path also runs in such a bath, so a barrier above water's doesn't mean that this etchant slows the step. In our own tests, three new searches in place of the one, with an earlier and less thorough way of following them up, moved 102 barriers by 4 kJ/mol (6%) on average, 13 of them by over 10, and by at most 26. Converging and vibrating the structures again in a triple-zeta basis on every atom moved 21 smaller cases' barriers by 1.2 kJ/mol (1.4%) on average, and by at most 4. The forces leave out the grid's response. Adding it, on a finer grid, moved 34 structures' free energies by 0.3 kJ/mol on average (0.4% of a typical barrier), and by at most 3.", "separate_reactants": {"about": "The zero of every level is the cluster alone at 1 mol/L, and the etchant together with its waters at 1 mol/L, each in the continuum.", "cluster": {"centre": "Si2", "centre's_charge": 1.91, "centre's_neighbours": [{"atoms": "Si2–O5", "group": "O(Si), which leaves", "length_ang": 1.635, "bond_order": 0.7, "charge": -1.03, "hydrogen_bonds_accepted": 0}, {"atoms": "Si2–N1", "group": "NH₂", "length_ang": 1.692, "bond_order": 0.83, "charge": -1.07, "hydrogen_bonds_accepted": 0, "angle_from_the_leaving_atom": 117}, {"atoms": "Si2–O3", "group": "OH", "length_ang": 1.646, "bond_order": 0.73, "charge": -0.92, "hydrogen_bonds_accepted": 0, "angle_from_the_leaving_atom": 103}, {"atoms": "Si2–O4", "group": "OH", "length_ang": 1.642, "bond_order": 0.74, "charge": -0.92, "hydrogen_bonds_accepted": 0, "angle_from_the_leaving_atom": 107}], "highest_filled_eV": -10.074, "lowest_empty_eV": 0.682}, "etchant_with_its_waters": {"molecules": "H₃PO₄ + 4 H₂O", "highest_filled_eV": -11.133}}, "mechanism": "associative: the centre takes a new group, and the bond breaks afterwards", "lowest_path_found": [{"point": "the reactants' complex", "molecules": "Si₂H₈NO₃⁺ + H₂PO₄⁻ + 4 H₂O", "free_energy_at_25_C_kJ_per_mol": {"ωB97M-V": 1.7, "PBE0-D3(BJ)": -9.5, "r²SCAN-D4": -8.8, "LC-ωPBE-D3(BJ)": -1.6, "ωB97M-V in C-PCM": 7.8}, "energy_without_thermal_terms_by_ωB97M-V_kJ_per_mol": -70.3, "centre": "Si2", "centre's_charge": 1.95, "centre's_neighbours": [{"atoms": "Si2–O5", "group": "O(Si), which leaves", "length_ang": 1.602, "bond_order": 0.78, "charge": -1.01, "hydrogen_bonds_accepted": 0}, {"atoms": "Si2–N1", "group": "NH₃", "length_ang": 1.82, "bond_order": 0.55, "charge": -0.82, "hydrogen_bonds_accepted": 0, "angle_from_the_leaving_atom": 105}, {"atoms": "Si2–O3", "group": "OH", "length_ang": 1.614, "bond_order": 0.81, "charge": -0.92, "hydrogen_bonds_accepted": 0, "angle_from_the_leaving_atom": 111}, {"atoms": "Si2–O4", "group": "OH", "length_ang": 1.611, "bond_order": 0.8, "charge": -0.92, "hydrogen_bonds_accepted": 1, "angle_from_the_leaving_atom": 112}]}, {"point": "saddle 1", "what": "Between the two ends of its descents, Si2–O15 forms.", "unstable_mode_per_cm": "139i", "that_mode_mostly_changes": ["Si2–O15"], "free_energy_at_25_C_kJ_per_mol": {"ωB97M-V": 13.2, "PBE0-D3(BJ)": 11.8, "r²SCAN-D4": 5.8, "LC-ωPBE-D3(BJ)": 13.5, "ωB97M-V in C-PCM": 14.6}, "energy_without_thermal_terms_by_ωB97M-V_kJ_per_mol": -66.9, "centre": "Si2", "centre's_charge": 1.88, "centre's_neighbours": [{"atoms": "Si2–O5", "group": "O(Si), which leaves", "length_ang": 1.624, "bond_order": 0.73, "charge": -1.01, "hydrogen_bonds_accepted": 0}, {"atoms": "Si2–N1", "group": "NH₃", "length_ang": 1.868, "bond_order": 0.51, "charge": -0.78, "hydrogen_bonds_accepted": 0, "angle_from_the_leaving_atom": 96}, {"atoms": "Si2–O3", "group": "OH", "length_ang": 1.62, "bond_order": 0.8, "charge": -0.93, "hydrogen_bonds_accepted": 0, "angle_from_the_leaving_atom": 118}, {"atoms": "Si2–O4", "group": "OH", "length_ang": 1.63, "bond_order": 0.77, "charge": -0.9, "hydrogen_bonds_accepted": 1, "angle_from_the_leaving_atom": 119}, {"atoms": "Si2–O15", "group": "OH₂", "length_ang": 2.299, "bond_order": 0.21, "charge": -0.73, "hydrogen_bonds_accepted": 0, "angle_from_the_leaving_atom": 83}]}, {"point": "intermediate 1", "what": "an adduct", "molecules": "Si₂H₁₀NO₄⁺ + H₂PO₄⁻ + 3 H₂O", "free_energy_at_25_C_kJ_per_mol": {"ωB97M-V": 4.2, "PBE0-D3(BJ)": 2.6, "r²SCAN-D4": -3.0, "LC-ωPBE-D3(BJ)": 1.5, "ωB97M-V in C-PCM": 14.5}, "energy_without_thermal_terms_by_ωB97M-V_kJ_per_mol": -77.6, "centre": "Si2", "centre's_charge": 1.87, "centre's_neighbours": [{"atoms": "Si2–O5", "group": "O(Si), which leaves", "length_ang": 1.641, "bond_order": 0.69, "charge": -1.02, "hydrogen_bonds_accepted": 0}, {"atoms": "Si2–N1", "group": "NH₃", "length_ang": 1.935, "bond_order": 0.45, "charge": -0.76, "hydrogen_bonds_accepted": 0, "angle_from_the_leaving_atom": 90}, {"atoms": "Si2–O3", "group": "OH", "length_ang": 1.656, "bond_order": 0.73, "charge": -0.9, "hydrogen_bonds_accepted": 1, "angle_from_the_leaving_atom": 119}, {"atoms": "Si2–O4", "group": "OH", "length_ang": 1.646, "bond_order": 0.75, "charge": -0.92, "hydrogen_bonds_accepted": 0, "angle_from_the_leaving_atom": 122}, {"atoms": "Si2–O7", "group": "OH₂", "length_ang": 1.885, "bond_order": 0.43, "charge": -0.71, "hydrogen_bonds_accepted": 0, "angle_from_the_leaving_atom": 89}], "imaginary_modes_counted_as_real_per_cm": ["25i"]}, {"point": "saddle 2", "what": "Between the two ends of its descents, H24 moves from O7 to O12.", "unstable_mode_per_cm": "514i", "that_mode_mostly_changes": ["O7–H24", "O12–H24"], "free_energy_at_25_C_kJ_per_mol": {"ωB97M-V": -1.1, "PBE0-D3(BJ)": -5.1, "r²SCAN-D4": -12.7, "LC-ωPBE-D3(BJ)": -6.3, "ωB97M-V in C-PCM": 4.2}, "energy_without_thermal_terms_by_ωB97M-V_kJ_per_mol": -68.2, "note": "By ωB97M-V, with the thermal terms, it lies under a neighbouring minimum, and so is no barrier from that side.", "centre": "Si2", "centre's_charge": 1.86, "centre's_neighbours": [{"atoms": "Si2–O5", "group": "O(Si), which leaves", "length_ang": 1.654, "bond_order": 0.68, "charge": -1.02, "hydrogen_bonds_accepted": 0}, {"atoms": "Si2–N1", "group": "NH₃", "length_ang": 1.958, "bond_order": 0.43, "charge": -0.76, "hydrogen_bonds_accepted": 0, "angle_from_the_leaving_atom": 88}, {"atoms": "Si2–O3", "group": "OH", "length_ang": 1.665, "bond_order": 0.71, "charge": -0.91, "hydrogen_bonds_accepted": 1, "angle_from_the_leaving_atom": 119}, {"atoms": "Si2–O4", "group": "OH", "length_ang": 1.654, "bond_order": 0.73, "charge": -0.93, "hydrogen_bonds_accepted": 0, "angle_from_the_leaving_atom": 121}, {"atoms": "Si2–O7", "group": "OH", "length_ang": 1.819, "bond_order": 0.49, "charge": -0.79, "hydrogen_bonds_accepted": 1, "angle_from_the_leaving_atom": 92}], "other_changing_bonds": [{"atoms": "O7–H24", "length_ang": 1.254, "bond_order": 0.37}, {"atoms": "O12–H24", "length_ang": 1.161, "bond_order": 0.46}]}, {"point": "intermediate 2", "what": "an adduct", "molecules": "Si₂H₉NO₄ + H₃PO₄ + 3 H₂O", "free_energy_at_25_C_kJ_per_mol": {"ωB97M-V": -4.3, "PBE0-D3(BJ)": -6.6, "r²SCAN-D4": -11.3, "LC-ωPBE-D3(BJ)": -9.0, "ωB97M-V in C-PCM": -0.6}, "energy_without_thermal_terms_by_ωB97M-V_kJ_per_mol": -80.9, "centre": "Si2", "centre's_charge": 1.85, "centre's_neighbours": [{"atoms": "Si2–O5", "group": "O(Si), which leaves", "length_ang": 1.73, "bond_order": 0.57, "charge": -1.01, "hydrogen_bonds_accepted": 1}, {"atoms": "Si2–N1", "group": "NH₃", "length_ang": 1.995, "bond_order": 0.42, "charge": -0.76, "hydrogen_bonds_accepted": 0, "angle_from_the_leaving_atom": 177}, {"atoms": "Si2–O3", "group": "OH", "length_ang": 1.661, "bond_order": 0.73, "charge": -0.89, "hydrogen_bonds_accepted": 0, "angle_from_the_leaving_atom": 92}, {"atoms": "Si2–O4", "group": "OH", "length_ang": 1.693, "bond_order": 0.65, "charge": -0.87, "hydrogen_bonds_accepted": 1, "angle_from_the_leaving_atom": 93}, {"atoms": "Si2–O7", "group": "OH", "length_ang": 1.676, "bond_order": 0.68, "charge": -0.88, "hydrogen_bonds_accepted": 1, "angle_from_the_leaving_atom": 95}], "imaginary_modes_counted_as_real_per_cm": ["10i"]}, {"point": "held point 1", "what": "No clearly lower saddle was found for this part, in which Si2–O5 breaks, while H26 moves from O10 to O5. So B3LYP-D4 held that bond at a series of lengths, and relaxed each structure from its neighbour, starting from an arrangement that the learned potential had searched for. This is that scan's highest point.", "scan's_lengths_ang": [1.74, 1.79, 1.93, 2.08, 2.19, 2.27, 2.44, 2.6, 2.76, 2.92], "scan's_B3LYP-D4_energies_above_a_minimum_with_the_bond_whole_kJ_per_mol": [3.5, 3.2, 12.1, 28.6, 29.4, 31.1, 31.9, 32.7, 13.3, 11.3], "free_energy_at_25_C_kJ_per_mol": {"ωB97M-V": 32.6, "PBE0-D3(BJ)": 30.8, "r²SCAN-D4": 24.1, "LC-ωPBE-D3(BJ)": 31.8, "ωB97M-V in C-PCM": 43.9}, "energy_without_thermal_terms_by_ωB97M-V_kJ_per_mol": -37.4, "centre": "Si2", "centre's_charge": 1.91, "centre's_neighbours": [{"atoms": "Si2–O5", "group": "OH(Si), which leaves", "length_ang": 2.597, "bond_order": 0.12, "charge": -0.9, "hydrogen_bonds_accepted": 0}, {"atoms": "Si2–N1", "group": "NH₃", "length_ang": 1.85, "bond_order": 0.53, "charge": -0.78, "hydrogen_bonds_accepted": 0, "angle_from_the_leaving_atom": 178}, {"atoms": "Si2–O3", "group": "OH", "length_ang": 1.627, "bond_order": 0.78, "charge": -0.89, "hydrogen_bonds_accepted": 0, "angle_from_the_leaving_atom": 82}, {"atoms": "Si2–O4", "group": "OH", "length_ang": 1.614, "bond_order": 0.79, "charge": -0.91, "hydrogen_bonds_accepted": 1, "angle_from_the_leaving_atom": 84}, {"atoms": "Si2–O7", "group": "OH", "length_ang": 1.612, "bond_order": 0.81, "charge": -0.92, "hydrogen_bonds_accepted": 0, "angle_from_the_leaving_atom": 82}]}, {"point": "the products' complex", "molecules": "SiH₆NO₃⁺ + H₂PO₄⁻ + SiH₄O + 3 H₂O", "free_energy_at_25_C_kJ_per_mol": {"ωB97M-V": 23.4, "PBE0-D3(BJ)": 11.1, "r²SCAN-D4": 8.4, "LC-ωPBE-D3(BJ)": 18.8, "ωB97M-V in C-PCM": 31.3}, "energy_without_thermal_terms_by_ωB97M-V_kJ_per_mol": -53.2, "centre": "Si2", "centre's_charge": 1.94, "centre's_neighbours": [{"atoms": "Si2–O5", "group": "OH(Si), which leaves", "length_ang": 3.674, "bond_order": 0, "charge": -0.88, "hydrogen_bonds_accepted": 2}, {"atoms": "Si2–N1", "group": "NH₃", "length_ang": 1.831, "bond_order": 0.55, "charge": -0.79, "hydrogen_bonds_accepted": 0}, {"atoms": "Si2–O3", "group": "OH", "length_ang": 1.611, "bond_order": 0.82, "charge": -0.92, "hydrogen_bonds_accepted": 0}, {"atoms": "Si2–O4", "group": "OH", "length_ang": 1.604, "bond_order": 0.84, "charge": -0.93, "hydrogen_bonds_accepted": 0}, {"atoms": "Si2–O15", "group": "OH", "length_ang": 1.62, "bond_order": 0.78, "charge": -0.9, "hydrogen_bonds_accepted": 1}]}], "another_path": {"mechanism": "associative: the centre takes a new group, and the bond breaks afterwards", "points": ["the reactants' complex", "saddle 1", "intermediate 1", "saddle 2", "intermediate 2", {"point": "saddle 3", "what": "Between the two ends of its descents, H16 moves from O11 to O5.", "unstable_mode_per_cm": "441i", "that_mode_mostly_changes": ["O11–H16", "O5–H16"], "free_energy_at_25_C_kJ_per_mol": {"ωB97M-V": 11.6, "PBE0-D3(BJ)": 9.9, "r²SCAN-D4": 3.7, "LC-ωPBE-D3(BJ)": 6.8, "ωB97M-V in C-PCM": 18.9}, "energy_without_thermal_terms_by_ωB97M-V_kJ_per_mol": -58.9, "note": "By ωB97M-V, with the thermal terms, it lies under a neighbouring minimum, and so is no barrier from that side.", "centre": "Si2", "centre's_charge": 1.85, "centre's_neighbours": [{"atoms": "Si2–O5", "group": "OH(Si), which leaves", "length_ang": 1.85, "bond_order": 0.44, "charge": -0.89, "hydrogen_bonds_accepted": 0}, {"atoms": "Si2–N1", "group": "NH₃", "length_ang": 1.959, "bond_order": 0.44, "charge": -0.76, "hydrogen_bonds_accepted": 0, "angle_from_the_leaving_atom": 179}, {"atoms": "Si2–O3", "group": "OH", "length_ang": 1.646, "bond_order": 0.75, "charge": -0.91, "hydrogen_bonds_accepted": 0, "angle_from_the_leaving_atom": 88}, {"atoms": "Si2–O4", "group": "OH", "length_ang": 1.647, "bond_order": 0.76, "charge": -0.93, "hydrogen_bonds_accepted": 0, "angle_from_the_leaving_atom": 93}, {"atoms": "Si2–O15", "group": "OH", "length_ang": 1.672, "bond_order": 0.68, "charge": -0.9, "hydrogen_bonds_accepted": 1, "angle_from_the_leaving_atom": 91}], "other_changing_bonds": [{"atoms": "O5–H16", "length_ang": 1.163, "bond_order": 0.45}, {"atoms": "O11–H16", "length_ang": 1.25, "bond_order": 0.38}]}, {"point": "intermediate 3", "what": "an adduct", "molecules": "Si₂H₁₀NO₄⁺ + H₂PO₄⁻ + 3 H₂O", "free_energy_at_25_C_kJ_per_mol": {"ωB97M-V": 16.2, "PBE0-D3(BJ)": 15.2, "r²SCAN-D4": 8.5, "LC-ωPBE-D3(BJ)": 13.0, "ωB97M-V in C-PCM": 21.4}, "energy_without_thermal_terms_by_ωB97M-V_kJ_per_mol": -64.7, "centre": "Si2", "centre's_charge": 1.86, "centre's_neighbours": [{"atoms": "Si2–O5", "group": "OH(Si), which leaves", "length_ang": 1.872, "bond_order": 0.42, "charge": -0.86, "hydrogen_bonds_accepted": 0}, {"atoms": "Si2–N1", "group": "NH₃", "length_ang": 1.944, "bond_order": 0.45, "charge": -0.77, "hydrogen_bonds_accepted": 0, "angle_from_the_leaving_atom": 178}, {"atoms": "Si2–O3", "group": "OH", "length_ang": 1.656, "bond_order": 0.72, "charge": -0.89, "hydrogen_bonds_accepted": 0, "angle_from_the_leaving_atom": 86}, {"atoms": "Si2–O4", "group": "OH", "length_ang": 1.64, "bond_order": 0.77, "charge": -0.93, "hydrogen_bonds_accepted": 0, "angle_from_the_leaving_atom": 94}, {"atoms": "Si2–O15", "group": "OH", "length_ang": 1.664, "bond_order": 0.69, "charge": -0.9, "hydrogen_bonds_accepted": 1, "angle_from_the_leaving_atom": 91}]}, {"point": "saddle 4", "what": "Between the two ends of its descents, Si2–O5 breaks.", "unstable_mode_per_cm": "162i", "that_mode_mostly_changes": ["Si2–O5"], "free_energy_at_25_C_kJ_per_mol": {"ωB97M-V": 39.1, "PBE0-D3(BJ)": 36.2, "r²SCAN-D4": 30.8, "LC-ωPBE-D3(BJ)": 38.0, "ωB97M-V in C-PCM": 44.4}, "energy_without_thermal_terms_by_ωB97M-V_kJ_per_mol": -40.2, "centre": "Si2", "centre's_charge": 1.9, "centre's_neighbours": [{"atoms": "Si2–O5", "group": "OH(Si), which leaves", "length_ang": 2.321, "bond_order": 0.2, "charge": -0.88, "hydrogen_bonds_accepted": 0}, {"atoms": "Si2–N1", "group": "NH₃", "length_ang": 1.882, "bond_order": 0.51, "charge": -0.78, "hydrogen_bonds_accepted": 0, "angle_from_the_leaving_atom": 178}, {"atoms": "Si2–O3", "group": "OH", "length_ang": 1.614, "bond_order": 0.81, "charge": -0.92, "hydrogen_bonds_accepted": 0, "angle_from_the_leaving_atom": 84}, {"atoms": "Si2–O4", "group": "OH", "length_ang": 1.626, "bond_order": 0.77, "charge": -0.9, "hydrogen_bonds_accepted": 1, "angle_from_the_leaving_atom": 84}, {"atoms": "Si2–O15", "group": "OH", "length_ang": 1.645, "bond_order": 0.74, "charge": -0.87, "hydrogen_bonds_accepted": 1, "angle_from_the_leaving_atom": 81}]}, "the products' complex"]}, "other_minima": [{"point": "intermediate 4", "what": "an adduct", "molecules": "Si₂H₁₀PNO₇ + 4 H₂O", "free_energy_at_25_C_kJ_per_mol": {"ωB97M-V": -23.0, "PBE0-D3(BJ)": -23.4, "r²SCAN-D4": -26.6, "LC-ωPBE-D3(BJ)": -25.8, "ωB97M-V in C-PCM": -23.2}, "energy_without_thermal_terms_by_ωB97M-V_kJ_per_mol": -102.6, "centre": "Si2", "centre's_charge": 1.86, "centre's_neighbours": [{"atoms": "Si2–O5", "group": "O(Si), which leaves", "length_ang": 1.655, "bond_order": 0.68, "charge": -1.03, "hydrogen_bonds_accepted": 0}, {"atoms": "Si2–N1", "group": "NH₃", "length_ang": 1.951, "bond_order": 0.43, "charge": -0.76, "hydrogen_bonds_accepted": 0, "angle_from_the_leaving_atom": 88}, {"atoms": "Si2–O3", "group": "OH", "length_ang": 1.669, "bond_order": 0.7, "charge": -0.9, "hydrogen_bonds_accepted": 1, "angle_from_the_leaving_atom": 120}, {"atoms": "Si2–O4", "group": "OH", "length_ang": 1.651, "bond_order": 0.74, "charge": -0.93, "hydrogen_bonds_accepted": 0, "angle_from_the_leaving_atom": 120}, {"atoms": "Si2–O10", "group": "O(P)", "length_ang": 1.817, "bond_order": 0.48, "charge": -0.97, "hydrogen_bonds_accepted": 0, "angle_from_the_leaving_atom": 91}]}], "ways_into_side_wells": [{"from": "the reactants' complex", "to": "intermediate 4", "point": "saddle 5", "what": "Between the two ends of its descents, Si2–O10 forms.", "unstable_mode_per_cm": "86i", "that_mode_mostly_changes": ["Si2–O10"], "free_energy_at_25_C_kJ_per_mol": {"ωB97M-V": 15.4, "PBE0-D3(BJ)": 13.3, "r²SCAN-D4": 9.9, "LC-ωPBE-D3(BJ)": 14.5, "ωB97M-V in C-PCM": 19.6}, "energy_without_thermal_terms_by_ωB97M-V_kJ_per_mol": -59.2, "centre": "Si2", "centre's_charge": 1.89, "centre's_neighbours": [{"atoms": "Si2–O5", "group": "O(Si), which leaves", "length_ang": 1.614, "bond_order": 0.76, "charge": -1.01, "hydrogen_bonds_accepted": 0}, {"atoms": "Si2–N1", "group": "NH₃", "length_ang": 1.838, "bond_order": 0.55, "charge": -0.79, "hydrogen_bonds_accepted": 0, "angle_from_the_leaving_atom": 101}, {"atoms": "Si2–O3", "group": "OH", "length_ang": 1.618, "bond_order": 0.8, "charge": -0.9, "hydrogen_bonds_accepted": 1, "angle_from_the_leaving_atom": 117}, {"atoms": "Si2–O4", "group": "OH", "length_ang": 1.641, "bond_order": 0.74, "charge": -0.88, "hydrogen_bonds_accepted": 1, "angle_from_the_leaving_atom": 117}, {"atoms": "Si2–O10", "group": "O(P)", "length_ang": 2.489, "bond_order": 0.15, "charge": -1.04, "hydrogen_bonds_accepted": 0, "angle_from_the_leaving_atom": 82}]}], "net_reaction": {"about": "That bond's reaction with the neutral reagent, between separate molecules in the continuum with no explicit water, each at 1 mol/L but for water, which is pure. Against eight measured equilibria, ωB97M-V's net reactions are 28 kJ/mol (109%) too favourable for the four in which HF replaces a borate's OH, and 6 (47%) off on average for the rest.", "smiles": "N[Si](O)(O)O[SiH3] + O >> N[Si](O)(O)O + O[SiH3]", "free_energy_at_25_C_kJ_per_mol": {"ωB97M-V": 5.2, "PBE0-D3(BJ)": 5.5, "r²SCAN-D4": 4.6, "LC-ωPBE-D3(BJ)": 6.9, "CCSD(T)": 7.3, "ωB97M-V in C-PCM": 5.9}, "energy_without_thermal_terms_by_ωB97M-V_kJ_per_mol": 19.2}, "starts_in_the_search": 10097, "doubts": ["Some of these results are doubtful; see the notes after them."], "series": ["Si–OSiH₃, with OH or NH₂ on the centre, in which what changes is the number of NH₂ groups on the centre", "Si(NH₂)(OH)₂–OSiH₃ with each etchant"], "structures_ang": {"the separate cluster": ["N 1.015 1.491 1.122", "Si -0.299 0.729 0.376", "O -1.072 -0.232 1.466", "O -1.220 1.950 -0.220", "O 0.027 -0.289 -0.861", "Si 0.320 -1.846 -1.307", "H 1.499 2.260 0.663", "H 1.644 0.965 1.724", "H -1.303 0.148 2.327", "H -1.840 1.751 -0.938", "H -0.870 -2.689 -1.037", "H 0.619 -1.855 -2.758", "H 1.481 -2.383 -0.555"], "the reactants' complex": ["N 0.360 -0.014 1.730", "Si -0.047 -1.479 0.732", "O -1.503 -1.979 1.219", "O 0.041 -1.039 -0.815", "O 1.075 -2.560 1.104", "Si 2.573 -3.240 0.924", "O -3.326 -0.275 0.221", "O -0.744 2.532 -0.663", "P -1.336 1.950 -2.032", "O -1.731 0.493 -1.802", "O -0.058 2.021 -2.984", "O -2.395 2.828 -2.609", "O -1.962 1.669 1.545", "O 2.581 1.304 0.618", "O 1.946 0.533 -1.971", "H 1.204 0.497 1.360", "H 0.562 -0.257 2.708", "H -2.287 -1.454 0.897", "H -0.687 -0.441 -1.231", "H 2.969 -3.181 -0.501", "H 3.540 -2.484 1.753", "H 2.489 -4.643 1.382", "H -2.900 0.024 -0.626", "H -4.255 -0.465 0.022", "H -1.240 2.263 0.160", "H -0.430 0.667 1.755", "H 0.722 1.487 -2.662", "H -2.376 2.278 2.175", "H -2.666 1.054 1.229", "H 3.421 0.910 0.898", "H 2.496 1.077 -0.337", "H 1.389 -0.200 -1.617", "H 2.577 0.124 -2.582"], "saddle 1": ["N -0.157 -1.767 2.258", "Si 0.754 -0.880 0.890", "O 0.759 0.563 1.626", "O -0.354 -1.219 -0.256", "O 2.099 -1.787 0.977", "Si 3.327 -2.473 0.115", "O -0.379 -0.557 -2.816", "O -0.301 4.338 -1.525", "P -0.385 2.811 -1.041", "O 0.326 1.917 -2.033", "O -1.955 2.545 -1.091", "O 0.134 2.781 0.367", "O -2.701 0.219 -0.046", "O -2.636 -0.349 2.692", "O 1.904 0.151 -0.814", "H 0.379 -1.763 3.133", "H -0.345 -2.751 2.036", "H 0.584 1.405 1.111", "H -0.253 -1.013 -1.231", "H 2.826 -2.972 -1.186", "H 4.409 -1.486 -0.106", "H 3.845 -3.603 0.919", "H -0.240 0.411 -2.656", "H -1.300 -0.642 -3.105", "H -0.477 4.469 -2.472", "H -1.071 -1.309 2.465", "H -2.242 1.658 -0.718", "H -1.929 -0.384 -0.165", "H -3.438 -0.199 -0.519", "H -2.770 -0.050 1.764", "H -2.457 0.462 3.192", "H 1.371 0.845 -1.295", "H 2.674 0.627 -0.468"], "intermediate 1": ["N 1.381 -2.630 0.619", "Si 0.565 -0.876 0.659", "O -0.629 -1.452 -0.333", "O 1.945 -0.269 -0.003", "O 0.372 -1.017 2.283", "Si 0.437 -0.357 3.782", "O -0.194 0.848 0.741", "O 0.498 1.163 -3.620", "P 0.499 2.283 -2.493", "O 0.561 3.609 -3.166", "O 1.851 2.013 -1.626", "O -0.600 2.028 -1.485", "O -2.650 0.200 -1.082", "O -2.661 0.911 1.730", "O 0.208 -1.379 -2.991", "H 0.758 -3.350 0.996", "H 2.240 -2.663 1.177", "H -1.399 -0.864 -0.559", "H 1.931 0.609 -0.435", "H 1.490 -1.045 4.567", "H -0.874 -0.549 4.447", "H 0.746 1.091 3.709", "H -1.088 0.893 1.186", "H -0.307 1.351 -0.143", "H 0.394 0.208 -3.314", "H 1.635 -2.923 -0.330", "H 2.675 2.156 -2.121", "H -2.031 0.898 -1.396", "H -2.917 0.508 -0.194", "H -2.940 1.740 2.151", "H -2.885 0.213 2.366", "H -0.065 -1.501 -2.053", "H 1.054 -1.846 -3.071"], "saddle 2": ["N 0.235 -2.917 1.032", "Si -0.169 -1.007 1.180", "O -1.566 -1.330 0.334", "O 1.235 -0.737 0.347", "O -0.164 -1.200 2.823", "Si 0.222 -0.425 4.218", "O -0.496 0.778 1.314", "O -0.330 1.202 -2.945", "P 0.138 2.211 -1.820", "O 0.315 3.552 -2.429", "O 1.474 1.614 -1.189", "O -0.858 2.149 -0.640", "O 3.538 1.375 -2.778", "O -3.225 0.652 -0.537", "O -0.882 -1.297 -2.387", "H -0.482 -3.494 1.482", "H 1.126 -3.152 1.480", "H -2.194 -0.586 0.156", "H 1.381 0.147 -0.043", "H 0.141 -1.411 5.321", "H -0.729 0.684 4.482", "H 1.598 0.125 4.142", "H -1.233 1.017 1.896", "H -0.642 1.488 0.291", "H -0.517 0.247 -2.669", "H 0.301 -3.229 0.059", "H 2.256 1.534 -1.823", "H 3.390 0.700 -3.460", "H 3.707 2.192 -3.274", "H -2.518 1.312 -0.701", "H -3.822 1.078 0.097", "H -1.129 -1.417 -1.441", "H -0.101 -1.857 -2.516"], "intermediate 2": ["N 2.214 1.390 0.336", "Si 0.919 0.224 1.308", "O 1.976 0.100 2.584", "O -0.130 1.542 1.139", "O -0.276 -0.732 2.116", "Si -0.261 -1.663 3.472", "O 1.042 -0.779 -0.030", "O -0.810 2.229 -1.307", "P -1.046 1.052 -2.329", "O 0.241 0.147 -2.331", "O -2.258 0.196 -1.825", "O -1.316 1.588 -3.683", "O 0.686 2.611 -5.283", "O -0.375 -3.080 -0.241", "O -2.311 -1.165 0.379", "H 1.849 1.681 -0.577", "H 3.103 0.914 0.150", "H 2.846 0.521 2.544", "H -0.965 1.425 1.618", "H -1.569 -2.363 3.528", "H -0.107 -0.843 4.699", "H 0.821 -2.677 3.430", "H -1.664 -0.938 1.095", "H -0.013 2.228 -4.704", "H -0.573 1.984 -0.358", "H 0.562 -0.225 -1.445", "H 2.434 2.251 0.845", "H 1.326 1.893 -5.397", "H -0.267 -3.744 0.457", "H -1.238 -2.654 -0.057", "H 0.566 -1.649 0.011", "H -2.217 -0.289 -0.932", "H -3.189 -1.173 0.790"], "held point 1": ["N 3.131 1.853 0.161", "Si 1.547 1.033 0.653", "O 1.670 1.326 2.249", "O 0.539 1.953 -0.209", "O -0.634 -0.164 1.399", "Si -1.176 -0.861 2.795", "O 1.906 -0.438 0.100", "O -1.592 -2.897 -1.138", "P -1.905 -1.470 -1.788", "O -2.122 -0.447 -0.685", "O -0.525 -1.153 -2.529", "O -3.032 -1.646 -2.753", "O -2.058 2.167 -0.195", "O 0.699 -2.866 0.299", "O 0.225 1.346 -2.915", "H 3.952 1.421 0.605", "H 3.151 2.849 0.415", "H 0.954 1.091 2.856", "H -0.460 2.036 -0.096", "H -0.411 -0.215 3.892", "H -0.914 -2.324 2.815", "H -2.629 -0.628 2.981", "H -0.307 -0.183 -2.676", "H -2.226 1.239 -0.505", "H -0.776 -2.906 -0.570", "H -1.182 -0.320 0.562", "H 3.292 1.808 -0.854", "H -2.304 2.741 -0.937", "H 1.332 -3.472 -0.120", "H 0.586 -3.208 1.201", "H 1.359 -1.248 0.247", "H 0.387 1.664 -1.999", "H -0.476 1.920 -3.261"], "the products' complex": ["N 3.492 -0.806 1.215", "Si 1.981 -0.434 0.250", "O 0.931 -1.503 0.843", "O 2.490 -0.637 -1.258", "O -1.600 -1.217 0.000", "Si -2.492 -2.433 -0.708", "O 0.671 -0.536 -3.123", "O -1.735 3.035 -2.522", "P -1.076 2.240 -1.449", "O -1.723 2.658 -0.049", "O -1.107 0.725 -1.579", "O 0.462 2.699 -1.364", "O -1.927 -0.394 2.625", "O -0.413 1.730 2.103", "O 1.606 1.110 0.564", "H -1.438 -0.388 -0.574", "H 4.287 -0.212 0.939", "H -0.024 -1.464 0.563", "H 1.835 -0.594 -2.028", "H -1.802 -2.948 -1.915", "H -3.833 -1.929 -1.090", "H -2.615 -3.505 0.305", "H 0.910 0.021 -3.880", "H 0.988 2.160 -0.724", "H 3.360 -0.664 2.226", "H 3.805 -1.781 1.097", "H -0.945 0.947 2.424", "H -1.875 -0.745 1.706", "H -1.515 -1.075 3.178", "H -0.302 2.328 2.857", "H -0.037 -0.032 -2.636", "H 0.895 1.329 1.242", "H -1.255 2.315 0.763"], "saddle 3": ["N 2.803 -0.473 0.662", "Si 0.909 -0.498 0.161", "O 0.590 -1.795 1.123", "O 1.407 -0.654 -1.402", "O -0.884 -0.489 -0.295", "Si -2.033 -1.656 0.062", "O -0.320 -0.435 -3.524", "O -1.405 3.637 -2.801", "P -1.154 2.786 -1.614", "O -1.933 3.384 -0.361", "O -1.555 1.306 -1.757", "O 0.397 2.844 -1.240", "O 2.561 -3.106 2.447", "O -1.575 1.919 1.864", "O 0.789 1.058 0.761", "H -1.217 0.403 -0.962", "H 3.286 0.310 0.212", "H 1.311 -2.267 1.607", "H 0.737 -0.661 -2.127", "H -1.611 -2.983 -0.432", "H -3.249 -1.220 -0.665", "H -2.318 -1.695 1.512", "H -0.919 -1.179 -3.684", "H 0.658 2.234 -0.497", "H 2.944 -0.363 1.671", "H 3.303 -1.323 0.384", "H -1.479 2.443 2.676", "H 2.393 -3.152 3.401", "H 2.623 -4.033 2.166", "H -2.272 1.270 2.058", "H -0.870 0.241 -3.071", "H -0.067 1.297 1.189", "H -1.850 2.850 0.477"], "intermediate 3": ["N 3.225 -1.153 0.602", "Si 1.283 -1.154 0.519", "O 1.162 -2.565 1.378", "O 1.399 -1.133 -1.116", "O -0.589 -1.169 0.506", "Si -1.633 -2.394 1.018", "O -0.715 -0.581 -2.755", "O -1.487 3.071 -1.705", "P -1.071 2.236 -0.542", "O -1.495 2.972 0.808", "O -1.617 0.812 -0.499", "O 0.527 2.186 -0.530", "O -0.406 1.926 -4.005", "O -0.817 1.253 2.796", "O 1.284 0.318 1.295", "H -1.042 -0.274 0.100", "H 3.606 -0.314 0.152", "H 1.954 -3.070 1.610", "H 0.605 -0.983 -1.691", "H -1.336 -3.647 0.297", "H -2.979 -1.899 0.654", "H -1.539 -2.573 2.480", "H -1.241 -0.175 -2.034", "H 0.913 1.567 0.144", "H 3.584 -1.154 1.563", "H 3.651 -1.954 0.122", "H -0.557 1.629 3.652", "H -1.020 2.044 -4.745", "H -0.827 2.398 -3.246", "H -1.524 0.619 3.001", "H -0.509 0.199 -3.319", "H 0.520 0.547 1.878", "H -1.311 2.414 1.612"], "saddle 4": ["N -1.564 -0.324 -3.048", "Si -0.906 -0.528 -1.297", "O -2.319 -0.876 -0.597", "O -0.257 0.956 -1.153", "O -0.039 -0.848 0.832", "Si -0.386 -2.170 1.781", "O 1.521 2.168 2.290", "O 4.603 0.342 -0.395", "P 3.137 0.097 -0.434", "O 2.460 1.224 -1.356", "O 2.379 0.038 0.881", "O 2.887 -1.285 -1.214", "O -2.963 0.637 1.476", "O -0.822 2.320 1.016", "O 0.176 -1.723 -1.626", "H 0.913 -0.495 0.873", "H -2.263 0.428 -3.092", "H -2.587 -0.374 0.230", "H -0.456 1.499 -0.328", "H 0.739 -2.381 2.723", "H -0.571 -3.376 0.941", "H -1.635 -1.907 2.533", "H 1.486 1.892 3.218", "H 1.933 -1.519 -1.323", "H -2.027 -1.167 -3.410", "H -0.831 -0.077 -3.726", "H 0.014 2.307 1.564", "H -2.218 1.284 1.456", "H -2.888 0.189 2.332", "H -1.029 3.255 0.865", "H 1.910 1.397 1.801", "H 0.132 -2.183 -2.479", "H 1.469 1.200 -1.334"], "intermediate 4": ["N 0.343 -2.601 1.642", "Si -0.402 -1.358 0.335", "O -0.456 -0.234 1.566", "O 0.985 -1.565 -0.538", "O -1.661 -2.413 0.138", "Si -3.050 -2.436 -0.751", "O 1.735 0.547 -2.197", "O -0.442 1.892 -2.066", "P -1.449 1.263 -1.049", "O -1.117 -0.232 -0.898", "O -2.806 1.386 -1.869", "O -1.522 1.966 0.269", "O 3.391 1.358 -0.270", "O 0.665 3.402 1.277", "O 1.976 0.985 2.056", "H -3.605 1.194 -1.348", "H 1.221 -2.261 2.047", "H -0.888 0.618 1.334", "H 1.158 -0.917 -1.253", "H -3.759 -3.689 -0.395", "H -3.919 -1.281 -0.422", "H -2.761 -2.441 -2.205", "H 0.446 1.390 -2.160", "H -0.117 2.952 0.891", "H 0.544 -3.515 1.226", "H -0.299 -2.767 2.423", "H 1.200 2.663 1.628", "H 2.912 1.208 0.581", "H 2.401 0.886 -1.532", "H 3.556 2.313 -0.299", "H 2.192 0.486 -3.050", "H 2.381 0.745 2.903", "H 1.148 0.454 1.985"], "saddle 5": ["N 0.295 -2.232 1.605", "Si -0.540 -1.126 0.398", "O -0.578 0.227 1.285", "O 0.581 -1.272 -0.792", "O -1.939 -1.905 0.196", "Si -3.420 -1.778 -0.543", "O 2.789 0.491 -0.268", "O -0.708 2.530 -2.385", "P -1.642 1.741 -1.380", "O -1.440 0.248 -1.472", "O -3.049 2.156 -2.034", "O -1.521 2.270 0.030", "O 1.862 2.540 -1.900", "O 3.086 -1.681 1.740", "O 1.763 1.505 2.079", "H -3.805 1.689 -1.640", "H 1.321 -2.026 1.692", "H -0.973 1.068 0.871", "H 0.280 -0.822 -1.603", "H -4.251 -2.850 0.053", "H -4.045 -0.467 -0.262", "H -3.303 -2.007 -1.999", "H 2.474 0.902 0.575", "H 3.607 -2.457 1.481", "H 0.222 -3.220 1.335", "H -0.109 -2.159 2.547", "H 3.248 -1.024 1.035", "H 2.222 1.815 -1.329", "H 0.278 2.510 -2.156", "H 2.115 3.362 -1.453", "H 2.082 -0.141 -0.509", "H 2.182 1.089 2.848", "H 0.917 1.022 1.956"]}, "notes_on_the_results": {"doubts": ["The highest point of the climb is held point 1, and no saddle, so the barrier is only a rough one."]}, "run_times": ["search by a learned potential (OrbMol-v2) plus a model of solvation (33 atoms): 1,166 s on 32 vCPUs (AMD EPYC).", "convergence of saddles, with the descents to their ends, by B3LYP-D4 in C-PCM water, in PySCF, 6 runs (33 atoms): 857 to 1,541 s each on 16 vCPUs (AMD EPYC, Intel Xeon).", "relaxation of the lowest candidates by B3LYP-D4 in C-PCM water, in PySCF, 8 runs (33 atoms): 71 to 747 s each on 16 vCPUs (AMD EPYC, Intel Xeon).", "vibrations by B3LYP-D4 in C-PCM water, in PySCF, 13 runs (33 atoms): 943 to 1,820 s each on 32 vCPUs (AMD EPYC, Intel Xeon).", "def2-TZVPD single points in PySCF, in four functionals in SMD water, and in ωB97M-V also in C-PCM and a vacuum, 16 runs (33 atoms): 926 to 1,306 s each on 8 vCPUs (AMD EPYC, Intel Xeon).", "search by a learned potential (OrbMol-v2) plus a model of solvation, 4 runs (13 to 33 atoms): 108 to 1,278 s each on 16 vCPUs (AMD EPYC, Intel Xeon).", "relaxed scan of a bond by B3LYP-D4 in C-PCM water, in PySCF (33 atoms): 2,722 s on 16 vCPUs (AMD EPYC).", "relaxation of the lowest candidates by B3LYP-D4 in C-PCM water, in PySCF, 4 runs (3 to 13 atoms): 17 to 188 s each on 4 vCPUs (AMD EPYC).", "vibrations by B3LYP-D4 in C-PCM water, in PySCF, 4 runs (3 to 13 atoms): 7 to 245 s each on 4 vCPUs (AMD EPYC).", "relaxation of the lowest candidates by B3LYP-D4 in C-PCM water, in PySCF, 2 runs (20 atoms): 146 to 182 s each on 8 vCPUs (AMD EPYC).", "vibrations by B3LYP-D4 in C-PCM water, in PySCF, 2 runs (20 atoms): 343 to 352 s each on 16 vCPUs (AMD EPYC, Intel Xeon).", "def2-TZVPD single points in PySCF, in four functionals in SMD water, and in ωB97M-V also in C-PCM and a vacuum, 6 runs (3 to 20 atoms): 18 to 464 s each on 4 vCPUs (AMD EPYC, Intel Xeon).", "search by a learned potential (OrbMol-v2) plus a model of solvation, 3 runs (3 to 10 atoms): 10 to 237 s each on 4 vCPUs (AMD EPYC)."]}